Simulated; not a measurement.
{"formula": "PdAg2", "space_group": "C2/m", "property": "plasma frequency and Fermi velocity", "method": {"name": "r²SCAN", "program": "The DFT code and BoltzTraP2 26.3.1", "known_error": "In our tests on 28 metals, its plasma frequencies missed the measured ones by 13% in the median and were mostly too high, most of all in the magnets Fe and FeSn, at 1.7 and 2.6 times the measured."}, "notes": ["BoltzTraP2 interpolated the bands from 4483 irreducible k-points. The sums over the Fermi surface are at 300 K, without spin–orbit coupling. The plasma frequency is Drude's, unscreened. All electrons are taken to have one mean free path λ, which isn't calculated. Correlations that make electrons heavier are left out."], "structure": {"cell": {"a": 12.428, "b": 2.844, "c": 5.71, "beta": 103.27}, "sites": [["Pd", "4i", 0.1686, 0, 0.0824], ["Ag", "4i", 0.1677, 0, 0.5874], ["Ag", "4i", 0.4984, 0, 0.7541]], "relaxed_in": "r²SCAN", "starting_structure": "a calculated one from the Alexandria database"}, "values": {"plasma_frequency_eV": 6.69, "rms_fermi_velocity_1e5_m_per_s": 9.98, "resistivity_times_mean_free_path_1e-16_ohm_m2": 11.1, "lowest_plasma_frequency_eV": 6.44, "highest_plasma_frequency_eV": 6.97, "resistivity_times_mean_free_path_along_best_axis_1e-16_ohm_m2": 9.52, "resistivity_times_mean_free_path_along_worst_axis_1e-16_ohm_m2": 12.5}, "ground_state": {"method": "r²SCAN", "program": "dft", "energy_above_hull_meV_per_atom": 7, "magnetic_order": "none"}, "notes_on_the_results": {"notes": ["The plasma frequency is 6.97 eV along b, 6.66 at 6° from the normal to the ab plane and 6.44 at 6° from a, with a root mean square of 6.69.", "The resistivity times λ is 9.52 × 10⁻¹⁶ Ω m² along b, 11.8 at 21° from c and 12.5 at 21° from the normal to the bc plane, with a harmonic mean of 11.1."]}, "run_times": {"this_property": ["r²SCAN single point with band energies (6 atoms, 540 k-points, bands at 205 k-points): 15 s on 4 vCPUs (AMD EPYC).", "r²SCAN single point with band energies, 10 runs (6 atoms, 540 k-points): from 10 s (bands at 726 k-points) to 20 s (bands at 1,121 k-points) on 16 vCPUs (AMD EPYC), summing to 2.2 min.", "BoltzTraP2, band interpolation and Boltzmann transport, 3 runs (6 atoms, 5 bands): from 10 s (205 irreducible k-points) to 18 s (1,453 irreducible k-points) on 4 vCPUs (Intel Xeon), summing to 39 s.", "BoltzTraP2, band interpolation and Boltzmann transport (6 atoms, 5 bands, 4,483 irreducible k-points): 40 s on 32 vCPUs (AMD EPYC).", "Together these used 60 vCPU-minutes."]}}